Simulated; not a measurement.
{"formula": "CaF2", "space_group": "Fm-3m", "property": "point defect", "of": {"defect": "La on Ca's site"}, "method": {"name": "r²SCAN supercell at one k-point, searched from several starting structures in PBEsol, corrected for its size, and set against HSE06's band edges, with the energies of the states that are stable or nearly so from a larger supercell of 117 atoms", "program": "VASP 6.6.1, with our DFT code for the band edges and the permittivity, and pydefect 0.10.1 for the correction", "known_error": "Twenty donors' levels were 0.15 eV from measured ones on average, but the seven deeper than 0.1 eV were 0.4 off and the worst 1.4; formation energies were 0.5 eV off for Schottky and Frenkel pairs, nearly all in halides, and a like calculation of neutral oxygen vacancies was 0.8 eV off; those tests had no larger supercell."}, "notes": ["Where La has a partly filled d or f shell, its levels are less sure, since r²SCAN misplaces such a shell.", "Each charge's spin was chosen in PBEsol, at a k-point that splits degenerate levels, so a higher one may be the true one. Only the nearest neighbours are listed, so longer bonds may be left out. HSE06 often makes so wide a gap too narrow, by a few tenths of an eV or, in the widest, by over 2 eV, so levels may lie further from one edge or both than is given, and one just inside the true gap may be missed. The edges' error also passes into the formation energies of charged states, and of those with a shallow or localised carrier.", "The remaining notes are on the crystal's structure and ground state.", "The gap of a halide in r²SCAN is typically 25 to 35% too narrow, by our tests."], "caution": "Some of these results are doubtful; see the notes after them.", "structure": {"cell": {"a": 5.44}, "sites": [["Ca", "4a", 0, 0, 0], ["F", "8c", 0.25, 0.25, 0.25]], "relaxed_in": "r²SCAN", "starting_structure": "a measured one from the Crystallography Open Database"}, "values": {"host_band_gap_eV": 9.45, "stable_charges": [1, 0], "further_charges_may_be_stable": true, "transition_levels": [{"charges": "+1/0", "above_valence_band_eV": null, "below_conduction_band_eV": null}], "formation_energy_with_fermi_level_at_valence_band_top_eV": {"+1": -6.9, "0": null}, "formation_energy_with_fermi_level_in_mid_gap_eV": -2.18, "growth_for_these_energies": {"favours_the_defect": "most", "chemical_potentials_from_elements_at_0_K_eV": {"La": 0.0, "Ca": -0.71}, "in_equilibrium_with": ["elemental La", "solid LaF₃ from the Materials Project"]}, "unpaired_electrons": {"+1": 0, "0": 1}}, "ground_state": {"method": "r²SCAN", "program": "our DFT code", "energy_above_hull_meV_per_atom": 0, "magnetic_order": "none"}, "notes_on_the_results": {"notes": ["Charges from +1 to −3 were calculated, in a supercell of 60 atoms whose images lie 10.2 Å apart. There, at one mean-value k-point, away from Γ, VASP relaxed 17 defect structures with PBEsol, and then, with r²SCAN, the best at each charge that the defect held. A relaxation stops, often at its first step in the second functional, once it is predicted to gain under 4 meV more in the first or 8 meV in the second, and that gain is counted. One that runs out of steps may have up to 50 meV left. The size correction (after Kumagai and Oba) uses a static permittivity of 7.2.", "Aligned by the mean electrostatic potential, HSE06's valence-band top lies 1.03 eV below r²SCAN's, and its conduction-band bottom 0.38 eV above r²SCAN's, whose gap is 8.03 eV with the supercell's settings. Unless it is said below, a deep level stays put while those edges move, so its depth changes by that edge's shift.", "With r²SCAN, VASP also relaxed the states that are stable or nearly so in a larger supercell, of 117 atoms whose images lie 12.8 Å apart, and corrected them likewise. That changed their energies by +0.07 eV at +1, 0.00 eV at 0, 0.00 eV at −1 and +0.07 eV at −2. The results include those changes, while the structures, the relaxation that follows a capture and any other state's energy are the first cell's. Counting from the valence-band top, the first cell alone gave (+1/0) at 8.48 eV; (0/−1) at 9.03 eV. Not all of that is settled.", "At a charge of +1, it has 8 F at 2.38 Å, where Ca had 8 F at 2.36 Å. At a charge of 0, with one unpaired electron and 61% of the atoms' spin on one La, it has 8 F at 2.43 to 2.47 Å, where Ca had 8 F at 2.36 Å. At a charge of −1, with two unpaired electrons and 55% of the atoms' spin on one La, it has 8 F at 2.46 to 2.58 Å, where Ca had 8 F at 2.36 Å.", "The following capture's numbers are only for information, and aren't settled, since the energy of one of its two charges isn't. At a charge of 0 the defect can capture a hole from the valence-band top, which frees 8.41 eV. The atoms then move, by 2.6 amu^½ Å in mass-weighted distance, and give 1.54 eV to phonons, so the emission peaks at 6.87 eV. Of that relaxation, 0.67 eV is the correction for the cell's size, mostly for the ions' polarisation beyond it. The motion and its forces are only those within the cell. By the forces that set off that motion, the phonons' mean energy is 46 meV, and so the Huang–Rhys factor is 34. That makes the band 0.63 eV wide at half its height in the cold, and 0.74 eV at 300 K. The two states' parabolas cross 7.7 eV up, which is the classical barrier to capture without light. Any error in HSE06's gap passes into these energies.", "At a charge of 0 the electron settles on La, whose empty 4f levels r²SCAN puts too low, so that charge's energy and levels aren't settled. At a charge of −1 the electron settles on La, whose empty 4f levels r²SCAN puts too low, so that charge's energy and levels aren't settled. Whether a charge more negative than 0 is stable isn't known, since that turns on an energy that this method can't give.", "These numbers aren't settled, and are only for information. With the Fermi level at the valence-band top, the formation energy came out at 1.51 eV at a charge of 0, 10.53 eV at −1, 20.33 eV at −2 and 30.51 eV at −3. Counted from the valence-band top, the runs put the level (+1/0) at 8.41 eV and the level (0/−1) at 9.03 eV.", "F₂ is taken as no richer than at 1000 K and 1 bar, and all else is at 0 K. With the Fermi level less than 6.90 eV above the valence-band top its energy is below zero, so it would form until it had pushed the Fermi level back.", "The remaining notes are on the crystal's structure and ground state.", "Only estimates put some other structures of this formula higher, so one may still be lower. They rest partly on a stored DFT result in our DFT code's r²SCAN+rVV10, shifted by a fit to the scale of our DFT code's r²SCAN, and partly on a structure that a learned potential relaxed, and DFT didn't."]}, "run_times": {"this_property": ["Our DFT code, r²SCAN single point (3 atoms, 6×6×6 k-mesh): 3 s on 4 vCPUs (AMD EPYC).", "Our DFT code, HSE06 single point with band energies (3 atoms, 5×5×5 k-mesh, bands at 3 k-points): 5 s on 16 vCPUs (AMD EPYC).", "Our DFT code, r²SCAN single point with band energies (3 atoms, 432 k-points, bands at 4 k-points): 3 s on 4 vCPUs (AMD EPYC).", "Our DFT code, r²SCAN DFPT Γ-point phonons, permittivity and Born charges with their ground state (3 atoms, 6×6×6 k-mesh, 6×6×6 k-mesh for the density and further k-points of its own for the field's response): 6 s on 4 vCPUs (AMD EPYC).", "pydefect, finite-size charge corrections, 23 runs: 2 to 4 s each on 4 vCPUs, summing to 53 s.", "Its runs, timed or not, include those on the perfect crystal, and any on an element, but not those behind its hull of competing phases."]}}